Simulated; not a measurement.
{"formula": "Ni3Se4O10Cl2", "space_group": "C2/m", "property": "band gap", "method": {"name": "HSE06, without phonons or spin–orbit coupling", "program": "dft", "known_error": "In our tests on 44 magnetic insulators of 3d metals, HSE06 missed the measured gap, mostly an edge of absorption, by 0.7 eV on average, and was usually too wide."}, "notes": ["The least direct gap is taken within one spin.", "HSE06's band edges were sought on its k-mesh, at points where the ground state's bands lie at or near their edges, and where its own levels pointed to a narrower gap. So a place that symmetry doesn't fix is usually taken from those bands, and is only rough.", "Excitations within a partly filled d shell can absorb light far below this gap.", "Coordinates of k are in the reciprocal axes of the conventional cell.", "The remaining notes are on the crystal's structure and ground state.", "r²SCAN+U can choose the wrong magnetic order, or give one to a crystal that really has none."], "values": {"band_gap_eV": 4.54, "gap_type": "between opposite spins", "valence_top_at": "near k = (0.48, 0, −0.16)", "conduction_bottom_at": "zone-boundary point k = (0, 1, 0.5)", "least_direct_gap_eV": 4.75, "least_direct_gap_at": "near k = (0.48, 0, −0.16)", "sizes_of_the_largest_moments_within_atomic_spheres_μB": {"Ni": 1.71}}, "structure": {"cell": {"a": 7.263, "b": 13.847, "c": 5.771, "beta": 106.79}, "sites": [["Ni", "2a", 0, 0, 0], ["Ni", "4h", 0, 0.1272, 0.5], ["Se", "8j", 0.1517, 0.338, 0.7769], ["Cl", "4i", 0.2031, 0, 0.7438], ["O", "4h", 0, 0.3879, 0.5], ["O", "8j", 0.1405, 0.1095, 0.2345], ["O", "8j", 0.1854, 0.2236, 0.7109]], "relaxed_in": "r²SCAN+U (U = 2.4 eV on Ni)", "starting_structure": "a calculated one from the Materials Project"}, "ground_state": {"method": "r²SCAN+U", "program": "dft", "energy_above_hull_meV_per_atom": 0, "band_gap_eV": 3.49, "magnetic_order": "ferrimagnetic"}, "notes_on_the_results": {"notes": ["The valence top is in the majority spin, and the conduction bottom in the other."]}, "run_times": {"this_property": ["HSE06 single point with band energies (19 atoms, 24 k-points, bands at 8 k-points, spin-polarised): 90 s on 16 vCPUs (AMD EPYC)."]}}